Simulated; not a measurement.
{"formula": "Y2O3", "space_group": "Ia-3", "property": "sound speeds, the Debye temperature, and rough estimates of the thermal conductivity", "method": {"name": "Christoffel's equation for sound, starting from the crystal as relaxed in r²SCAN+rVV10", "program": "dft", "run_in": "r²SCAN+rVV10", "by_quantity": ["Debye temperature, longitudinal speed of sound, transverse speed of sound: r²SCAN+rVV10, from the elastic constants"], "in_general": "The elastic constants, from strained cells in the ground state's own method, give the speeds and the Debye temperature. Cahill's model gives the conductivity of a glass, and Slack's formula a rough one for the crystal, with no scattering calculated and the anharmonicity guessed from Poisson's ratio. In our test on 51 measured crystals, with r²SCAN's elastic constants, Slack's was typically off by a factor of 2.6, either way. The ground state's own program gives the stresses. Our own scripts fit the elastic constants to them, and apply the published formulas."}, "structure": {"cell": {"a": 10.584}, "sites": [["Y", "8a", 0, 0, 0], ["Y", "24d", 0.2824, 0, 0.25], ["O", "48e", 0.0983, 0.1409, 0.6298]], "relaxed_in": "r²SCAN+rVV10", "starting_structure": "a measured one from the Crystallography Open Database"}, "values": {"longitudinal_sound_speed_of_a_polycrystal_in_km/s": 6.89, "shear_sound_speed_of_a_polycrystal_in_km/s": 3.61, "Debye_mean_of_the_sound_speeds_in_km/s": 4.03, "highest_sound_speed_in_any_direction_in_km/s": 7.06, "lowest_sound_speed_in_any_direction_in_km/s": 3.28, "acoustic_impedance_of_a_polycrystal_in_MRayl": 34.8, "Debye_temperature_from_the_elastic_constants_in_K": 489, "least_lattice_thermal_conductivity_at_300_K_by_Cahill's_model_in_W/(m_K)": 1.08, "lattice_thermal_conductivity_at_300_K_by_Slack's_formula_in_W/(m_K)": 3.4}, "notes_on_the_results": {"notes": ["Sound, from the elastic constants by the DFT code's r²SCAN+rVV10: in a polycrystal 6.89 km/s lengthwise and 3.61 in shear, from a bulk modulus of 152 GPa, a shear modulus of 65.9 GPa and a density of 5.06 g/cm³. Its acoustic impedance is 34.8 MRayl.", "The three waves' speeds in km/s are 6.67, 3.85 and 3.85 along a. Over all directions they range from 3.28 to 7.06.", "Debye temperature: 489 K, from a mean speed of 4.03 km/s, which is over the single crystal's directions and weights the slowest waves most.", "Cahill's model gives 1.08 W/(m K) at 300 K for the conductivity that its lattice would have as a glass, which is roughly the least that it could have.", "Slack's formula gives 3.4 W/(m K) at 300 K, for 40 atoms in the primitive cell and a Grüneisen parameter of 1.84, which is only guessed from Poisson's ratio, 0.31. No scattering of phonons was calculated."]}, "run_times": {"this_calculation": ["r²SCAN+rVV10 relaxation in a fixed cell for the elastic constants, 3 runs (40 atoms, 32 k-points): from 28 s (3 steps) to 67 s (5 steps) on 16 vCPUs (AMD EPYC), summing to 2.7 min."]}}